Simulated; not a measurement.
{"title": "SiH₂Cl₂(g) → SiH₂Cl* + Cl*, at two bonded surface atoms (bare Ga and bare N) on GaN(11-20)", "sort": "dissociative adsorption", "process": "epitaxy on GaN from the vapour, or its doping, pretreatment or contamination", "equation": "SiH₂Cl₂(g) → SiH₂Cl* + Cl*", "surface": "GaN(11-20): the unreconstructed a-plane. It is clean. The site is two bonded surface atoms (Ga and N), which are bare. In the equation, * marks a group on the surface.", "molecules": ["dichlorosilane"], "series": [{"series": "dissociative adsorption, as the reaction changes (crystal: GaN; face: (11-20); cover of the other sites: none; at two bonded surface atoms (bare Ga and bare N))", "what_changes": "the reaction", "here": "SiH₂Cl₂(g) → SiH₂Cl* + Cl*"}, {"series": "dissociative adsorption, as the face changes (reaction: SiH₂Cl₂(g) → SiH₂Cl* + Cl*; crystal: GaN; cover of the other sites: none)", "what_changes": "the face", "here": "(11-20), at two bonded surface atoms (bare Ga and bare N)"}, {"series": "dissociative adsorption, as the crystal changes (reaction: SiH₂Cl₂(g) → SiH₂Cl* + Cl*; face: (11-20); cover of the other sites: none; site: two bonded surface atoms)", "what_changes": "the crystal", "here": "GaN, at two bonded surface atoms (bare Ga and bare N)"}], "method": {"slab": "The slab has 5 atomic layers, and was built at the bulk's r²SCAN+rVV10 lattice constants. Its lowest layer is held, as is the underside's ending of H. The top's reconstruction and cover were chosen, and weren't tested against others. For this record DFT relaxed all but the 32 held atoms of the slab's 96 (Ga₄₀N₄₀H₁₆), in a periodic cell of 11.01 by 10.35 Å at 90° (1.14 nm²) that is 25 Å high. Any DFT that went into making the slab beforehand, as for its lattice constants, was done in our DFT code, another plane-wave PAW code.", "dft": "Plane-wave PAW DFT in VASP 6.6.1, with a cutoff of 500 eV, a 2×2 mesh of k-points shifted from Γ by 0.5 and 0.5 of a step, Gaussian smearing of 0.02 eV and a dipole correction. Each gas is one molecule in a box, at the same cutoff. The PAW datasets are VASP's Cl_h, Ga_d, H_GW, N_GW_new and Si, whose projectors are applied in real space on slabs. Structures were converged on r²SCAN+rVV10's own forces, to 0.03 eV/Å unless a doubt says otherwise, by our optimiser, in which a learned potential only chooses the next point. Each energy is then a single point from a fresh start, with its total moment held at a whole number. Where a closed shell on a slab had orbitals that polarise easily, or a narrow gap, a start with opposed moments was tried too, and a triplet if that won, if the gap was narrow or, in r²SCAN+rVV10, if one atom had filled and empty levels close together. A molecule with a small gap was tried at other total moments. Other methods began from r²SCAN+rVV10's moments, and on a slab kept an open shell's total. The lowest state is given, and that search can miss a lower one. The values in HSE06-D3(BJ), rev-vdW-DF2 and RPBE are such single points on r²SCAN+rVV10's structures, and not those methods' own minima or saddles. RPBE has no dispersion term, so can put a state that dispersion binds, as it does a large adsorbed molecule, far too high. Short launches in RPBE start each run, seed its spins, and print the charges of r²SCAN+rVV10's orbitals, which they then hold still. Their energies and forces, of which VASP can warn, aren't used.", "search": "Paths were searched with the potential PET-MAD (PET-MAD-S 1.6, learned from r²SCAN without spin), with D3(BJ) added. From 2 choices of reacting atoms it relaxed 80 poses with the bonds half made, tried to climb from 16 of them to saddles, and drove the bonds from 10 other starts, and found 5 paths, repeats included. The choices were of these sorts: SiH₂Cl goes to the Ga atom and Cl to the N atom; SiH₂Cl goes to the N atom and Cl to the Ga atom. One of the lowest paths was then tried in DFT. A lower path, or another reaction altogether, may exist. Any barrier between the gas and the path's start wasn't searched for in DFT.", "zero_point_terms": "They are harmonic, from the vibrations of 11 atoms at and around the reacting bonds, with all the others held. Each is for r²SCAN+rVV10's own states, and needn't suit a method whose value is between others. DFT's are from central differences of 0.03 Å, which soften the turning of an X–H, so that a free H₂'s or HF's reads up to about 200i cm⁻¹. "}, "known_errors": ["This sort of step missed our check against measurements. Against 3 measured activation energies of hydrides' and HCl's sticking on Si(001) and Ge(001), with zero-point terms added and the lowest of our mechanisms for each, r²SCAN+rVV10 was off by 0.33 eV on average (98% of their mean size), and too low in each. On the same structures the error was 0.26 eV (77%) in HSE06-D3(BJ), 0.21 eV (62%) in rev-vdW-DF2, 0.19 eV (57%) in RPBE. An apparent activation energy of sticking is only a rough measure of the saddle's energy from the gas. These checks, and any counts of repeated searches, are from calculations in our DFT code, another code. On our DFT code's structures for 81 cases, VASP's barriers and energies differed from that code's by a mean 0.016 eV in r²SCAN+rVV10 (1.4% of their mean size), by 0.009 eV or less in HSE06-D3(BJ) and RPBE (under 1%), and by 0.031 eV in rev-vdW-DF2 (3%). In the 38 quickest of 64 cases that were repeated whole, r²SCAN+rVV10's values differed by a median 0.013 eV (1%). But three of those searches ended with another path or site, and had values up to fourfold, or 1.5 eV, apart.", "In 94 random steps of this kind, a second search with two to four times the tries found a path more than 0.1 eV lower, or one with no barrier, in 6, where barriers averaged 1.0 eV. Six slower ones hadn't ended, and neither search can find a mechanism that wasn't among its routes.", "In our DFT code, a finer k-mesh moved barriers and reaction energies by under 0.01 eV on average (under 1%), and by 0.17 eV at most.", "Energies are electronic ones, extrapolated to no smearing, with no zero-point, thermal or entropy terms and no spin–orbit coupling. They hold for this slab and coverage, and the slab's size wasn't varied for this case."], "reacting_bonds": {"site_and_mechanism": "SiH₂Cl goes to the N atom and Cl to the Ga atom", "bonds_to_form": ["Si97–N7", "Cl98–Ga10"], "bonds_to_break": ["Si97–Cl98"]}, "outcome": "No barrier was found along this path. DFT followed it downhill to the reacted state. It starts 0.33 eV below the reactants apart, with the gas's nearest atom 3.3 Å from one of the surface's. The gas can also stay whole, as the adsorbed complex, and the barrier from that is unknown.", "values": [{"quantity": "barrier from the path's start to its end", "definition": "No saddle was found, in r²SCAN+rVV10. The other methods didn't test that.", "eV": {"r²SCAN+rVV10": 0.0}}, {"quantity": "adsorption energy", "definition": "The energy of the adsorbed complex less that of the reactants apart. It's negative where the gas binds, before it reacts. Only places near the reacting sites were searched.", "eV": {"r²SCAN+rVV10": -1.18, "HSE06-D3(BJ)": -1.33, "rev-vdW-DF2": -0.98, "RPBE": 0.05}, "agreement": "The slab's 3 methods with dispersion agree on the sign, and span 0.35 eV, or 30% of r²SCAN+rVV10's value. RPBE, without dispersion, has the opposite sign to r²SCAN+rVV10.", "zero_point_term_to_add_eV": {"r²SCAN+rVV10": 0.02}}, {"quantity": "reaction energy", "definition": "The energy of the path's end less that of the reactants apart. It's negative where the step releases energy. The product is the minimum in which this path ends, and may not be the lowest.", "eV": {"r²SCAN+rVV10": -2.52, "HSE06-D3(BJ)": -2.69, "rev-vdW-DF2": -2.18, "RPBE": -1.05}, "agreement": "The slab's 3 methods with dispersion agree on the sign, and span 0.51 eV, or 20% of r²SCAN+rVV10's value. RPBE, without dispersion, has the same sign as r²SCAN+rVV10.", "zero_point_term_to_add_eV": {"r²SCAN+rVV10": 0.03}}, {"quantity": "reaction energy to the lowest product found", "definition": "The same equation's energy, to the lowest product of a separate search over sites and conformers, which a learned potential proposed and DFT relaxed. No path to that product was calculated. This case's series take this value. Its route or site, before it relaxed: SiH₂Cl goes to the N atom and Cl to the Ga atom. In it N7 is bonded to Si97, Ga5, Ga25 and Ga10; Ga10 is bonded to N12, N24, N7 and Cl98; Si97 is bonded to H101, H100, N7 and Cl99; Cl98 is bonded to Ga10. It's also held by Ga13–Cl99.", "eV": {"r²SCAN+rVV10": -2.57, "HSE06-D3(BJ)": -2.73, "rev-vdW-DF2": -2.23, "RPBE": -1.06}, "agreement": "The slab's 3 methods with dispersion agree on the sign, and span 0.50 eV, or 19% of r²SCAN+rVV10's value. RPBE, without dispersion, has the same sign as r²SCAN+rVV10."}], "notes": ["HSE06-D3(BJ)'s exact exchange is on VASP's coarser grid (PRECFOCK = Fast). "], "states": {"about": "All of these are r²SCAN+rVV10's, unless a key names another method. An atom's number is its place in the cell, and a bonded neighbour is any atom within about 1.3 times the sum of the covalent radii, which at a saddle can be a mere contact. Energies count from the surface before the step, with any arriving gas far away. Stiff vibrations are the harmonic ones above 1300 cm⁻¹, of the atoms around the reacting bonds alone. A slab's gap and edges are those of the whole thin slab at its k-points, surface states and underside included, so they aren't the material's own. Those points omit Γ, so they can overstate even the slab's gap, and serve only to compare states. Where a molecule has no bound empty level, its LUMO is a state of its box. The dipole is the whole cell's, and is positive where its positive end is on top. Bader's charges are from VASP's smooth valence density, in basins that critic2 found, and in tests lay up to 0.23 e from those of our DFT code (about 6% of Si's, and 10% of H's). ", "in_order": [{"state": "the surface before the step", "is": "a minimum", "bonded_neighbours_Å": {"N7": "Ga5 1.84, Ga10 1.86, Ga25 1.92", "Ga10": "N12 1.84, N7 1.86, N24 1.92"}, "bader_charges_e": {"N7": -1.52, "Ga10": 1.51}, "gap_eV": {"r²SCAN+rVV10": 3.08, "HSE06-D3(BJ)": 3.94}, "band_edges_from_the_vacuum_eV": {"r²SCAN+rVV10": {"highest_filled": -6.2, "lowest_empty": -3.12}, "HSE06-D3(BJ)": {"highest_filled": -6.65, "lowest_empty": -2.7}}, "dipole_e_Å": 0.04}, {"state": "the arriving gas", "is": "a molecule of SiH₂Cl₂", "lengths_Å": {"Si97–Cl98": 2.04}, "stiff_vibrations_per_cm": [2264, 2277], "bonded_neighbours_Å": {"Si97": "H101 1.47, H100 1.47, Cl99 2.04, Cl98 2.04", "Cl98": "Si97 2.04"}, "bader_charges_e": {"Si97": 2.76, "Cl98": -0.76}, "homo_lumo_gap_eV": {"r²SCAN+rVV10": 7.41, "HSE06-D3(BJ)": 8.05}}, {"state": "the adsorbed complex", "is": "a minimum off the path, the lowest that was found with the gas whole, which may lie at another site", "energy_eV": -1.18, "lengths_Å": {"Si97–Cl98": 2.15, "Si97–N8": 1.91, "H101–Ga14": 1.81}, "stiff_vibrations_per_cm": [1823, 2177], "bonded_neighbours_Å": {"N8": "Si97 1.91, Ga6 1.92, Ga9 1.94, Ga26 2.02", "Ga14": "H101 1.81, N16 1.86, N11 1.88, N28 1.95", "Si97": "H100 1.48, H101 1.56, N8 1.91, Cl99 2.15, Cl98 2.15", "Cl98": "Si97 2.15, Ga10 2.51", "H101": "Si97 1.56, Ga14 1.81"}, "bader_charges_e": {"N8": -1.72, "Ga14": 1.55, "Si97": 2.78, "Cl98": -0.71, "H101": -0.62, "sum over the atoms from the gas": 0.09}, "gap_eV": {"r²SCAN+rVV10": 2.96, "HSE06-D3(BJ)": 3.85}, "dipole_e_Å": -0.38, "other_bonds_since_the_reactants": "N8–Si97 and Ga14–H101 formed"}, {"state": "the path's start", "is": "no minimum, but the point from which DFT's free relaxation began, as the potential's search placed it", "energy_eV": -0.33, "lengths_Å": {"Si97–N7": 3.55, "Cl98–Ga10": 3.66, "Si97–Cl98": 2.05}}, {"state": "the path's end", "is": "a minimum", "energy_eV": -2.52, "lengths_Å": {"Si97–N7": 1.71, "Cl98–Ga10": 2.18, "Si97–Cl98": 3.48}, "stiff_vibrations_per_cm": [2042, 2279], "bonded_neighbours_Å": {"N7": "Si97 1.71, Ga5 1.97, Ga25 1.99, Ga10 2.07", "Ga10": "N12 1.86, N24 1.96, N7 2.07, Cl98 2.18", "Si97": "H100 1.47, H101 1.51, N7 1.71, Cl99 2.10", "Cl98": "Ga10 2.18"}, "bader_charges_e": {"N7": -1.89, "Ga10": 1.63, "Si97": 2.78, "Cl98": -0.63, "sum over the atoms from the gas": 0.18}, "gap_eV": {"r²SCAN+rVV10": 2.97, "HSE06-D3(BJ)": 3.87}, "dipole_e_Å": -0.04, "other_bonds_since_the_reactants": "Ga5–Cl99 formed"}]}, "structures": {"about": "Positions in Å of the reacting groups and the atoms that hold them, with the vacuum along +z. The slab is periodic in its plane, so two bonded atoms may be printed a cell apart. The minima and saddles are r²SCAN+rVV10's.", "the path's start": "Ga5 4.76 2.73 13.47; N7 4.55 4.55 13.69; Ga10 6.23 5.32 13.50; N12 6.43 7.14 13.68; N24 7.32 4.56 12.10; Ga25 3.65 5.19 12.12; Si97 3.72 5.19 17.09; Cl98 5.77 5.25 17.13; Cl99 3.03 5.56 18.97; H100 3.22 6.25 16.20; H101 3.28 3.84 16.70", "the path's end": "Ga5 4.75 2.60 13.51; N7 4.53 4.55 13.69; Ga10 6.46 5.28 13.76; N12 6.41 7.14 13.65; N24 7.30 4.56 12.14; Ga25 3.65 5.22 12.04; Si97 3.67 4.62 15.17; Cl98 7.11 4.54 15.70; Cl99 3.74 2.65 15.89; H100 4.14 5.56 16.20; H101 2.20 4.83 14.97"}, "run_times": ["relaxations with the learned potential PET-MAD and D3(BJ) (96 atoms): 31 s on 8 vCPUs (Intel Xeon).", "search for the step's paths with the learned potential PET-MAD and D3(BJ) (101 atoms): 2,944 s on 16 vCPUs (AMD EPYC).", "r²SCAN+rVV10 relaxation in VASP, with the learned potential PET-MAD choosing the steps, 5 runs (96 to 101 atoms): 719 to 1,340 s each on 32 vCPUs (AMD EPYC, Intel Xeon).", "r²SCAN+rVV10 single point in VASP, after a rough start in RPBE, 7 runs (96 to 101 atoms): 460 to 816 s each on 32 vCPUs (AMD EPYC, Intel Xeon).", "r²SCAN+rVV10 relaxation of a molecule in VASP, with the learned potential PET-MAD choosing the steps (5 atoms): 102 s on 8 vCPUs (AMD EPYC).", "r²SCAN+rVV10 single point of a molecule in VASP, after a rough start in RPBE (5 atoms): 133 s on 8 vCPUs (AMD EPYC).", "r²SCAN+rVV10 search for saddles and their ends in VASP, with the learned potential PET-MAD choosing the steps (101 atoms): 8,445 s on 32 vCPUs (AMD EPYC).", "rev-vdW-DF2 single point of a molecule in VASP, after a rough start in RPBE (5 atoms): 50 s on 8 vCPUs (AMD EPYC).", "RPBE single point of a molecule in VASP, after a rough start in RPBE (5 atoms): 18 s on 8 vCPUs (Intel Xeon).", "HSE06-D3(BJ) single point of a molecule in VASP, after a rough start in RPBE (5 atoms): 42 s on 8 vCPUs (AMD EPYC).", "rev-vdW-DF2 single point in VASP, after a rough start in RPBE, 4 runs (96 to 101 atoms): 287 to 635 s each on 32 vCPUs (AMD EPYC, Intel Xeon).", "RPBE single point in VASP, after a rough start in RPBE, 4 runs (96 to 101 atoms): 197 to 410 s each on 32 vCPUs (AMD EPYC).", "HSE06-D3(BJ) single point in VASP, after a rough start in RPBE, 4 runs (96 to 101 atoms): 2,939 to 8,959 s each on 32 vCPUs (AMD EPYC).", "r²SCAN+rVV10 force constants by finite differences in VASP, 3 runs (96 to 101 atoms): 7,113 to 15,568 s each on 32 vCPUs (AMD EPYC, Intel Xeon).", "r²SCAN+rVV10 force constants by finite differences in VASP (5 atoms): 931 s on 8 vCPUs (AMD EPYC).", "search for the lowest product with the learned potential PET-MAD and D3(BJ) (101 atoms): 199 s on 16 vCPUs (Intel Xeon)."]}